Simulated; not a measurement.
{"formula": "BaRhN", "space_group": "P4_2/mmc", "property": "plasma frequency and Fermi velocity", "method": {"name": "r²SCAN", "program": "The DFT code and BoltzTraP2 26.3.1", "known_error": "In our tests on 28 metals, its plasma frequencies missed the measured ones by 13% in the median and were mostly too high, most of all in the magnets Fe and FeSn, at 1.7 and 2.6 times the measured."}, "notes": ["BoltzTraP2 interpolated the bands from 400 irreducible k-points. The sums over the Fermi surface are at 300 K, without spin–orbit coupling. The plasma frequency is Drude's, unscreened. All electrons are taken to have one mean free path λ, which isn't calculated. Correlations that make electrons heavier are left out."], "values": {"plasma_frequency_eV": 4.74, "rms_fermi_velocity_1e5_m_per_s": 7.23, "resistivity_times_mean_free_path_1e-16_ohm_m2": 16.2, "lowest_plasma_frequency_eV": 0.69, "highest_plasma_frequency_eV": 5.79, "resistivity_times_mean_free_path_along_best_axis_1e-16_ohm_m2": 10.9, "resistivity_times_mean_free_path_along_worst_axis_1e-16_ohm_m2": 402}, "structure": {"cell": {"a": 3.797, "c": 8.576}, "sites": [["Ba", "2e", 0, 0, 0.25], ["Rh", "2b", 0.5, 0.5, 0], ["N", "2c", 0, 0.5, 0]], "relaxed_in": "r²SCAN", "starting_structure": "a calculated one from the Open Quantum Materials Database"}, "ground_state": {"method": "r²SCAN", "program": "dft", "energy_above_hull_meV_per_atom": 32, "magnetic_order": "none"}, "notes_on_the_results": {"notes": ["The plasma frequency is 5.79 eV in the ab plane and 0.69 along c, with a root mean square of 4.74. On their own k-mesh, these sums have 0.34 states per eV and atom at the Fermi level.", "The resistivity times λ is 10.9 × 10⁻¹⁶ Ω m² in the ab plane and 402 along c, with a harmonic mean of 16.2.", "The remaining notes are on the crystal's structure and ground state.", "The crystal lies 32 meV per atom above another structure of this formula, one from our own calculations in space group P4/mmm."]}, "run_times": {"this_property": ["r²SCAN single point with band energies, 2 runs (6 atoms, 384 k-points): 11 s (bands at 72 k-points) and 11 s (bands at 165 k-points) on 4 vCPUs (AMD EPYC).", "r²SCAN single point with band energies, 3 runs (6 atoms, 384 k-points): from 7 s (bands at 400 k-points) to 8 s (bands at 320 k-points) on 16 vCPUs (AMD EPYC), summing to 23 s.", "BoltzTraP2, band interpolation and Boltzmann transport, 3 runs (6 atoms, 6 bands): from 7 s (72 irreducible k-points) to 9 s (400 irreducible k-points) on 4 vCPUs (Intel Xeon), summing to 25 s.", "Together these used 9.3 vCPU-minutes."]}}